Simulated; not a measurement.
{"formula": "Rb2CoRh2S4", "space_group": "Fmmm", "property": "relaxed structure and formation energy", "method": {"name": "r²SCAN", "program": "dft", "known_error": "On compounds other than oxides and halides in our tests, it missed measured formation enthalpies by 0.06 eV per atom and volumes by 1.6% on average. Its competing phases and elements may have used any of our builds. Put on one zero, their energies agreed within 0.13 meV per atom in nine of ten, but about one magnetic run in fifty ended in another state."}, "notes": ["A learned potential took the relaxation's first steps, and DFT finished it. No distortion of lower symmetry was looked for, except any that an order of spins or orbitals brings, so the crystal may be unstable against one.", "The hull is built from a list of measured and predicted phases of these elements, in the same method. Most of those were relaxed by a learned potential and then loosely by DFT, which in a few left the potential's cell as it was.", "In our tests the cohesive energies of 22 transition metals missed by 0.4 eV per atom on average, and a compound carries its elements' errors in proportion.", "Our list of phases has no other structure of this formula, so none was compared.", "r²SCAN's large moments can open a gap in a chalcogenide or pnictide of Fe, Co or Ni that is really a metal, as FeSe is, though a real gap may also be over twice as wide.", "r²SCAN can choose the wrong magnetic order, or give one to a crystal that really has none."], "caution": "Some of these results are doubtful; see the notes after them.", "values": {"formation_energy_eV_per_atom": -0.849, "energy_above_hull_meV_per_atom": 0, "cohesive_energy_eV_per_atom": 4.06, "band_gap_eV": 0.37, "gap_is_direct": false, "least_direct_gap_eV": 0.73, "density_g_per_cm3": 4.44, "volume_Å3_per_atom": 23.46, "magnetic_order": "ferromagnetic", "kind_of_order_is_decided_in_this_method": false, "net_moment_μB_per_formula_unit": 3.0, "dimensions_of_bonding": 3, "is_polar": false, "nearest_neighbours_Å": {"Co–S": 2.21, "Rh–S": 2.33, "Rb–S": 3.46}, "neighbours": {"Rb": "8 S (2 at 3.46, 4 at 3.49 and 2 at 3.61 Å)", "Co": "4 S at 2.21 Å and 4 Rh at 2.91 Å [CoS₄ square]", "Rh": "4 S at 2.33 Å, 2 Co at 2.91 Å and 2 Rh at 3.02 Å [RhS₄ square, angles 82 to 98°]", "S": "1 Co at 2.21 Å, 2 Rh at 2.33 Å and 4 Rb (1 at 3.46, 2 at 3.49 and 1 at 3.61 Å)"}, "shortest_distances_of_other_pairs_Å": {"Rb–Rh": 3.68, "Rb–Co": 3.76, "Rb–Rb": 3.94}, "lowest_mixture_of_other_formulas": [{"formula": "Rb2Rh3S4", "space_group": "Fmmm", "share_of_atoms": 0.667, "formation_energy_eV_per_atom": -0.835, "structure_is_from": "Alexandria"}, {"formula": "Rb2Co3S4", "space_group": "Ibam", "share_of_atoms": 0.333, "formation_energy_eV_per_atom": -0.843, "structure_is_from": "the Materials Project"}], "energy_above_that_mixture_meV_per_atom": -11}, "structure": {"cell": {"a": 6.034, "b": 9.975, "c": 14.031}, "sites": [["Rb", "8i", 0, 0, 0.3401], ["Co", "4a", 0, 0, 0], ["Rh", "8e", 0.25, 0.25, 0], ["S", "16m", 0, 0.1603, 0.1092]], "relaxed_in": "r²SCAN", "before_relaxation": {"source": "a calculated one from the Open Quantum Materials Database", "space_group": "Fmmm", "cell": {"a": 6.045, "b": 10.041, "c": 14.162}, "sites": [["Rb", "8i", 0, 0, 0.3422], ["Co", "4a", 0, 0, 0], ["Rh", "8e", 0.25, 0.25, 0], ["S", "16m", 0, 0.159, 0.109]]}}, "notes_on_the_results": {"notes": ["Another state ties with parallel spins, which are shown by convention.", "Through its 4 S, Co shares edges with 4 Rh. Through its 4 S, Rh shares edges with 2 Co and 2 Rh. That count leaves out Rb.", "The formation energy is relative to bcc Rb, ferromagnetic fcc Co (lower in r²SCAN than its usual form), fcc Rh and orthorhombic S₈.", "The magnetic order is undecided, since the lowest states are too close to rank with confidence.", "The gap depends on the order: in r²SCAN and on the same k-points, another state, with opposed spins and no net moment, has a gap that is 0.07 eV wider.", "The band gap runs from the top of the valence bands at the zone-boundary point k = (0, 1, 1) in the majority spin to the bottom of the conduction bands at the zone-boundary point k = (0.5, 0.5, 0.5) in the other. The least direct gap within one spin lies at the zone-boundary point k = (0, 1, 1). Here k is in the reciprocal axes of the conventional cell."]}, "run_times": {"relaxation_and_ground_state": ["The learned potential PET-OMat, first guess at the structure, which DFT may not use (9 atoms): 13 s on 4 vCPUs (AMD EPYC).", "r²SCAN single point, 20 runs: from 7 s (9 atoms, 63 k-points, light settings) to 55 s (18 atoms, 40 k-points, spin-polarised, light settings) on 4 vCPUs (Intel Xeon), summing to 8.5 min.", "r²SCAN single point, 6 runs (spin-polarised): from 7 s (18 atoms, 72 k-points, light settings) to 23 s (18 atoms, 96 k-points, light settings) on 16 vCPUs (AMD EPYC), summing to 73 s.", "r²SCAN relaxation (9 atoms, 84 k-points, spin-polarised, 7 steps): 12 s on 16 vCPUs (AMD EPYC).", "r²SCAN single point (9 atoms, 63 k-points, spin-polarised, light settings): 31 s on 4 vCPUs (Intel Xeon).", "r²SCAN single point (18 atoms, 48 k-points, spin-polarised, light settings): 80 s on 16 vCPUs (AMD EPYC).", "r²SCAN single point with band energies (9 atoms, 192 k-points, bands at 115 k-points, spin-polarised): 12 s on 16 vCPUs (AMD EPYC).", "r²SCAN single point with band energies (9 atoms, 192 k-points, bands at 14 k-points, spin-polarised): 39 s on 4 vCPUs (Intel Xeon).", "Together these used 87 vCPU-minutes."]}}